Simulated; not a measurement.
{"formula": "Y2RuAuC", "space_group": "P4/mmm", "property": "Mössbauer parameters", "of": {"nucleus": "99Ru"}, "method": {"name": "r²SCAN", "program": "dft", "known_error": "In our tests its isomer shifts missed 11 measured ones by 0.06 mm/s on average, of a range of 1.9."}, "notes": ["The parameters are for atoms at rest. Velocities are for the γ ray of 89.4 keV. The coupling is eQVzz, for the excited level's tabulated quadrupole moment Q of +231 mb (Stone, IAEA, INDC(NDS)-0833, 2021).", "The isomer shift is against Ru metal, from the density at the nucleus by a straight line that is fitted to the measured shifts of 11 sites. Four of those are complex ions, which we calculated in salts of our own choice. We haven't compared this nucleus's calculated couplings with measured ones.", "Spin–orbit coupling is left out, which can move the gradients at and beside Au. In our tests it moved some heavy elements' by next to nothing, and Bi's in Bi₂Se₃ by over half."], "values": {"sites": {"Ru": {"isomer_shift_mm_per_s": 0.0, "quadrupole_coupling_mm_per_s": -2.31, "Vzz_1e21_V_per_m2": -29.8, "asymmetry": 0, "Vzz_axis": "along c (towards a neighbouring C)"}}}, "structure": {"cell": {"a": 4.975, "c": 3.857}, "sites": [["Y", "2e", 0, 0.5, 0.5], ["Ru", "1a", 0, 0, 0], ["Au", "1c", 0.5, 0.5, 0], ["C", "1b", 0, 0, 0.5]], "relaxed_in": "r²SCAN", "starting_structure": "a calculated one from the Alexandria database"}, "ground_state": {"method": "r²SCAN", "program": "dft", "energy_above_hull_meV_per_atom": 0, "magnetic_order": "none"}, "notes_on_the_results": {"notes": ["By Löwdin's projections, Ru's d orbitals hold 7.21 electrons, and dxy + dx²−y² − (dxz + dyz)/2 − dz² is +0.60, with z along the axis of Vzz. These counts move charge from anions to cations, so they compare only between sites with like neighbours, and to about 0.03 electron. A positive imbalance makes Vzz more positive, but uneven p orbitals, which aren't counted, often outweigh it."]}, "run_times": {"this_property": ["r²SCAN single point with electric field gradients, 2 runs (5 atoms): 16 s (1,944 k-points) and 22 s (4,032 k-points) on 4 vCPUs (AMD EPYC).", "r²SCAN single point (5 atoms, 882 k-points): 11 s on 4 vCPUs (AMD EPYC).", "Together these used 3.3 vCPU-minutes."]}}